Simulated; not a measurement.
{"formula": "Na3Dy2BiTe6", "space_group": "C2/m", "property": "refractive index and optical absorption", "method": {"name": "r²SCAN+rVV10 by independent particles, moved to HSE06's gap, without excitons, local fields, phonons or spin–orbit coupling", "program": "Our DFT code (and our DFT code for the ground state's spin–orbit coupling)", "known_error": "We have no test with 4f electrons held in the core, and in our tests on 54 other crystals with direct gaps over 1.2 eV, it missed the refractive index measured below the gap by 3% on average."}, "notes": ["If p, d or f levels of Bi and Te form a band edge, spin–orbit coupling mixes them, which can brighten a weak or forbidden transition, though not one that parity forbids, and can shrink the spread between polarisations. The 4f electrons of Dy are held in the core, so every transition from or to them is missing, and the real crystal can absorb light below these onsets.", "The onsets share the error of HSE06's gap. In our tests on 56 compounds of Tl, Pb or Bi, HSE06 without spin–orbit coupling missed the measured gap by 0.5 eV on average, and was usually too wide.", "Coordinates of k are in the reciprocal axes of the conventional cell.", "The remaining notes are on the crystal's structure and ground state.", "Dy is calculated as trivalent, with its 4f electrons held in the core, so their moment and levels are left out. Its PAW file is pslibrary's, regenerated with an added f projector that was set by agreement with VASP.", "Without spin–orbit coupling, the gap in r²SCAN+rVV10 of a compound of Pb, Bi or Po can be far wider than the real one, as it is in PbTe and Bi₂Te₃.", "With spin–orbit coupling a gap in r²SCAN+rVV10 is usually too narrow, so it needn't be nearer the real one than the gap without."], "values": {"refractive_index_at_long_wavelengths": 2.86, "electronic_permittivity": 8.17, "refractive_index_at_589_nm": 3.28, "refractive_index_at_589_nm_by_polarisation": {"perpendicular to the ab plane": 3.05, "along b": 3.39, "along a": 3.4}, "birefringence_at_long_wavelengths": 0.204, "birefringence_at_589_nm": 0.349, "abbe_number": null, "onset_of_direct_absorption_at_1_per_μm_eV": 2.8, "onset_above_band_gap_eV": 0.29, "onset_of_direct_absorption_at_10_per_μm_eV": 2.89, "direct_absorption_at_589_nm_per_μm": 0, "efficiency_of_an_ideal_solar_cell_0.5_μm_thick_by_direct_absorption_percent": 6.4}, "structure": {"cell": {"a": 7.657, "b": 13.26, "c": 7.856, "beta": 108.94}, "sites": [["Na", "2a", 0, 0, 0], ["Na", "4g", 0, 0.338, 0], ["Dy", "4h", 0, 0.1674, 0.5], ["Bi", "2d", 0, 0.5, 0.5], ["Te", "4i", 0.2403, 0, 0.735], ["Te", "8j", 0.2479, 0.3313, 0.737]], "relaxed_in": "r²SCAN+rVV10", "starting_structure": "a calculated one from the Alexandria database"}, "ground_state": {"method": "r²SCAN+rVV10", "program": "Our DFT code, and our DFT code for spin–orbit coupling", "energy_above_hull_meV_per_atom": 5, "magnetic_order_without_4f_moments": "none"}, "notes_on_the_results": {"notes": ["Every transition is moved up by 0.34 eV, which makes the least direct gap 2.67 eV, as in HSE06. The band gap in HSE06 is 2.51 eV, and without phonons nothing is absorbed between the two.", "The transition across r²SCAN+rVV10's least direct gap, at the zone-boundary point k = (0, 1, 0), is forbidden or nearly so: its Kane energy 2|p|²/m is under 0.01 eV. The first transition at that point whose mean Kane energy is 1 eV or more lies 0.51 eV higher.", "Some polarisation reaches 1 per μm at 2.78 eV, and at 2.90 eV all of them do, a spread of 0.12 eV. The first polarisation lies along b and the last nearly perpendicular to the ab plane, 90° apart.", "Up to 10 eV, the mean ε₂, smoothed by 0.1 eV, has a peak of 21 at 3.6 eV.", "The mean index rises by 0.4867 from 656 to 486 nm, for an Abbe number of 4.7, which doesn't count, since the crystal absorbs at or near those wavelengths.", "The mean indices, the absorption, its onsets and the efficiency are from n and k averaged over the three principal polarisations, whose permittivities are the eigenvalues of the complex tensor. The electronic permittivity is the mean of those eigenvalues in the static limit, and so needn't be the mean index squared.", "Sunlight (AM1.5G) offers 6.1 mA/cm² above the band gap of 2.51 eV, of which a film 500 nm thick on a mirror, with no reflection at its front, absorbs 3.2 by direct transitions. With only the radiative loss of a perfect absorber with that gap, a film's efficiency would be 6.4%.", "Spin–orbit coupling, which is left out, narrows the least direct gap by an estimated 0.84 eV, and may move the onsets by as much. The absorption at 589 nm could then be much stronger. A solar cell's efficiency could be far from this one. That estimate is from r²SCAN's gaps with and without the coupling, in our DFT code.", "The remaining notes are on the crystal's structure and ground state.", "The earlier builds can't add it with PAW files that hold 4f electrons in the core. The two runs' gaps are 1.46 eV with the coupling and 2.14 eV without it, and the gap that is given adds that change to the ground state's own."]}, "run_times": {"this_property": ["Our DFT code, HSE06 single point with band energies (12 atoms, 3×3×3 k-mesh, bands at 8 k-points): 5.2 min on 16 vCPUs (Intel Xeon).", "Our DFT code, r²SCAN+rVV10 single point with independent-particle optics (12 atoms, 45 k-points, 156 bands, k·p interpolation between the k-points): 2.7 min on 4 vCPUs (Intel Xeon).", "Our DFT code, r²SCAN+rVV10 single point with independent-particle optics (12 atoms, 45 k-points, 1 k-point for the optics, 34 empty bands): 73 s on 4 vCPUs (Intel Xeon).", "Together these used 1.7 vCPU-hours."]}}